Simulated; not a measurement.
{"formula": "Fe2WGa", "space_group": "Fm-3m", "property": "optical response and colour of a metal", "method": {"name": "r²SCAN", "program": "dft", "known_error": "In our tests on 21 metals, its reflectance near 633 nm missed the measured one by 4 percentage points in the median, but by 19 to 28 in copper, TiN and AuAl₂, and in an earlier test by 38 in VN."}, "notes": ["The spectrum is that of independent particles, without local fields or spin–orbit coupling. The free electrons' damping isn't calculated, but taken as 0.1 eV. The transitions between bands are smeared by 0.1 eV, and their lifetimes, which would smooth peaks and dips, are left out.", "A reflectance is a flat surface's at normal incidence, and the colour is that of its mirror reflection in daylight. They and ε are means over polarisations. The film is free-standing and has that mean ε, and the sunlight is AM1.5G. The sphere is far smaller than the wavelength, and a value for a range is a mean over photon energy. The dip is the lowest clear local minimum from 390 to 750 nm, and its place is only rough.", "These are the figures of the magnetic order that is given, and can change much with that order. The plasma energy and colour can be far off if the moments are false. Its magnetic order, with its orbitals, has less symmetry than the structure, and so adds to any difference between polarisations. Domains, or warmth, would average that part out.", "The lowest plasmon is taken as the first energy at which ε₁ rises through zero with an ε₂ under 2, or under 5 if that zero is sharp. The strongest peak of energy loss can lie far higher. Over 8 eV ε₁ often grazes zero, so the plasmon can be many eV wide, and another zero could have counted. Its energy hasn't been tested against measurement.", "The remaining notes are on the crystal's structure and ground state.", "r²SCAN puts the magnetic metals Cr, Fe and Co too low in energy beside many of their compounds, so one that has been made can seem unstable, most of all where that element is among its competing phases.", "r²SCAN can give a metal moments that are too large, or that the real one lacks, and can choose the wrong order."], "caution": "The crystal's structure or ground state is in some doubt; see the notes after the results.", "values": {"unscreened_plasma_energy_of_free_electrons_eV": 4.01, "polarisation_of_plasmon_and_onset": "in the direction in which the crystal conducts best", "lowest_plasmon_eV": 21.34, "interband_onset_eV": null, "reflectance_percent": {"450 nm": 52, "550 nm": 52, "633 nm": 53, "650 nm": 53}, "permittivity_at_633_nm": {"ε1": 6.7, "ε2": 24}, "dip_in_reflectance": {"wavelength_nm": 480, "reflectance_percent": 51}, "interband_ε2": {"0.5 eV": 41, "0.75 eV": 26, "1 eV": 28, "1.25 eV": 29, "1.5 eV": 27, "2 eV": 23, "3 eV": 26, "5 eV": 10}, "colour_CIELAB": {"L*": 77, "a*": 1, "b*": 0, "C*": 1}, "sunlight_absorbed_by_an_opaque_piece_percent": 44, "daylight_through_a_10_nm_film_percent": 20, "width_of_hyperbolic_range_eV": null, "absorption_of_a_small_sphere_in_water_um2_per_um3": {"400 to 700 nm": 9.4, "700 to 1350 nm": 4.2}, "mean_interband_ε2_from_800_to_2500_nm": 29}, "structure": {"cell": {"a": 5.903}, "sites": [["Fe", "8c", 0.25, 0.25, 0.25], ["W", "4a", 0, 0, 0], ["Ga", "4b", 0.5, 0.5, 0.5]], "relaxed_in": "r²SCAN", "starting_structure": "a calculated one from the Alexandria database"}, "ground_state": {"method": "r²SCAN", "program": "dft", "energy_above_hull_meV_per_atom": 121, "magnetic_order": "antiferromagnetic"}, "notes_on_the_results": {"notes": ["The free electrons' plasma energy is 4.01 eV (4.6 at 11° from b, 4.6 at 11° from a and 2.3 along c). The plasmon is given for light polarised in the direction in which the crystal conducts best. That polarisation's ε₁ first rises through zero at 1.07 eV, but with an ε₂ of 31 that is too damped to count as a plasmon. The lowest zero that is sharp, or has little loss, is the plasmon at 21.34 eV.", "Up to 8 eV, the mean ε₂ of the transitions between bands has local peaks of 26 at 3.1 eV and 8.8 at 6.4 eV. For light polarised in the direction in which the crystal conducts best, the ε₂ of the transitions between bands is already over 1 at 0.3 eV, the lowest energy that is looked at, so no onset is given. A clear window, in which it stays under 1 just above the plasmon, is looked for only where the plasmon lies under 5 eV.", "At 633 nm, depending on the polarisation, the reflectance runs from 50 to 55%, a contrast of 5 points.", "The absorption of a small sphere of it in water has no strong, clear peak between 0.5 and 5 eV, but rises to 52 μm² per μm³ by 5 eV. The sphere's plasmon needs ε₁ near −3.5 and a small ε₂.", "From 0.49 eV to 1.06 eV, ε₁ is negative for one polarisation and positive for another, and that is the widest of several such stretches. But to count as hyperbolic it has to be larger in size than ε₂ in both, and no such range is 0.05 eV wide. Within that stretch it comes nearest at 0.63 eV, where ε is −37 + 44i along a and 16 + 19i along c.", "The order of its spins splits polarisations that the structure makes alike, so its contrast between polarisations and any hyperbolic range may owe something to that order, and aren't given as values.", "The remaining notes are on the crystal's structure and ground state.", "In its magnetic order, a distortion strains the crystal by up to 2.1%, which is averaged out in the structure that is given."]}, "run_times": {"this_property": ["r²SCAN single point with independent-particle optics (8 atoms, 864 k-points, 125 bands, k·p interpolation between the k-points, spin-polarised): 4.5 min on 4 vCPUs (Intel Xeon)."]}}